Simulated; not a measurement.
{"formula": "NiRuF6", "space_group": "R-3", "property": "band gap and magnetic moments under pressure", "method": {"name": "r²SCAN+U (U = 2.4 eV on Ni), from cells of slightly less and more volume with the shape and atoms relaxed, at 0 K", "program": "dft", "known_error": "In our tests of r²SCAN on nine mostly stiff crystals without moments, the gap's dE/d ln V was on average 1.0 eV from the measured one and its dE/dP 7 meV per GPa, though a soft crystal's error per GPa can be many times that, and those tests say nothing of a magnet's slopes."}, "notes": ["The remaining notes are on the crystal's structure and ground state.", "r²SCAN+U can choose the wrong magnetic order, or give one to a crystal that really has none."], "caution": "Some of these results are doubtful; see the notes after them.", "values": {"gap_slope_with_pressure_meV_per_GPa": -5.1, "gap_slope_with_log_volume_eV": 0.19, "least_direct_gap_slope_with_log_volume_eV": 0.07, "log_moment_slope_with_log_volume": 0.06, "hydrostatic_bulk_modulus_GPa": 38.3}, "structure": {"cell": {"a": 4.946, "c": 13.698}, "sites": [["Ni", "3a", 0, 0, 0], ["Ru", "3b", 0, 0, 0.5], ["F", "18f", 0.009, 0.3608, 0.2492]], "relaxed_in": "r²SCAN+U (U = 2.4 eV on Ni)", "starting_structure": "a calculated one, made by putting other elements into a structure from the Materials Project or the Crystallography Open Database and relaxing it with the learned potential PET-OMat"}, "ground_state": {"method": "r²SCAN+U", "program": "dft", "energy_above_hull_meV_per_atom": 0, "band_gap_eV": 0.65, "magnetic_order": "antiferromagnetic"}, "notes_on_the_results": {"notes": ["With 2% less and more volume (steps of 0.02 in ln V), and the shape and atoms relaxed, in the same magnetic order, the pressure changes by +0.83 and −0.70 GPa, which is a bulk modulus of 38.3 GPa. Each 1% of volume changes a by 0.49% and c by 0.02%.", "The r²SCAN+U gap changes by −4 meV when squeezed and by +4 meV when stretched, so dE/d ln V is 0.19 eV and dE/dP is −5.1 meV per GPa.", "The least direct gap changes by −1 meV when squeezed and by +2 meV when stretched, so its dE/d ln V is 0.07 eV and its dE/dP is −1.7 meV per GPa.", "The integral of the spin density's size, which is 0.48 μB per atom, changes by −0.12% when squeezed and by +0.11% when stretched, so d ln m/d ln V is 0.06.", "A slope of under 1 eV in the volume is within the method's error, so even its sign is unsure.", "The remaining notes are on the crystal's structure and ground state.", "In its magnetic order, a distortion strains the crystal by up to 0.8% and shifts atoms by up to 0.02 Å, which is averaged out in the structure that is given.", "The crystal has moments on Ru, which has no U, and in our tests on such compounds the gap in r²SCAN+U was typically a third of HSE06's.", "The ground state leaves out spin–orbit coupling, which is strong on Ru, and can change or remove the moments, and with them the order and any gap."]}, "run_times": {"this_property": ["r²SCAN+U relaxation in a fixed cell, 11 runs (16 atoms, 200 k-points, spin-polarised): from 30 s (2 steps) to 95 s (7 steps) on 16 vCPUs (AMD EPYC), summing to 10 min.", "r²SCAN+U single point with band energies, 3 runs (16 atoms, 200 k-points, bands at 74 k-points, spin-polarised): 24 to 33 s each on 16 vCPUs (AMD EPYC), summing to 81 s.", "Together these used 3.0 vCPU-hours."]}}